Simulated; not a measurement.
{"formula": "CaRuSi2", "space_group": "P2_1/m", "property": "plasma frequency and Fermi velocity", "method": {"name": "r²SCAN", "program": "The DFT code and BoltzTraP2 26.3.1", "known_error": "In our tests on 28 metals, its plasma frequencies missed the measured ones by 13% in the median and were mostly too high, most of all in the magnets Fe and FeSn, at 1.7 and 2.6 times the measured."}, "notes": ["BoltzTraP2 interpolated the bands from 398 irreducible k-points. The sums over the Fermi surface are at 300 K, without spin–orbit coupling. The plasma frequency is Drude's, unscreened. All electrons are taken to have one mean free path λ, which isn't calculated. Correlations that make electrons heavier are left out."], "values": {"plasma_frequency_eV": 3.81, "rms_fermi_velocity_1e5_m_per_s": 5.18, "resistivity_times_mean_free_path_1e-16_ohm_m2": 18.6, "lowest_plasma_frequency_eV": 2.85, "highest_plasma_frequency_eV": 4.43, "resistivity_times_mean_free_path_along_best_axis_1e-16_ohm_m2": 14.6, "resistivity_times_mean_free_path_along_worst_axis_1e-16_ohm_m2": 30.2}, "structure": {"cell": {"a": 4.527, "b": 3.946, "c": 8.269, "beta": 102.19}, "sites": [["Ca", "2e", 0.0758, 0.25, 0.1975], ["Ru", "2e", 0.381, 0.25, 0.6145], ["Si", "2e", 0.4711, 0.25, 0.9095], ["Si", "2e", 0.8333, 0.25, 0.5105]], "relaxed_in": "r²SCAN", "starting_structure": "a calculated one from the Open Quantum Materials Database"}, "ground_state": {"method": "r²SCAN", "program": "dft", "energy_above_hull_meV_per_atom": 0, "magnetic_order": "none"}, "notes_on_the_results": {"notes": ["The plasma frequency is 4.43 eV along b, 3.96 at 14° from the normal to the bc plane and 2.85 at 14° from c, with a root mean square of 3.81. On their own k-mesh, these sums have 0.37 states per eV and atom at the Fermi level.", "The resistivity times λ is 14.6 × 10⁻¹⁶ Ω m² along b, 16.6 at 22° from the normal to the bc plane and 30.2 at 3° from [10−1], with a harmonic mean of 18.6."]}, "run_times": {"this_property": ["r²SCAN single point with band energies, 3 runs (8 atoms, 320 k-points): from 9 s (bands at 158 k-points) to 17 s (bands at 398 k-points) on 16 vCPUs (AMD EPYC), summing to 39 s.", "BoltzTraP2, band interpolation and Boltzmann transport, 2 runs (8 atoms, 5 bands): 5 s (158 irreducible k-points) and 7 s (398 irreducible k-points) on 4 vCPUs (AMD EPYC).", "Together these used 11 vCPU-minutes."]}}